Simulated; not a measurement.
{"formula": "SrWON2", "space_group": "P1", "property": "doping limits", "method": {"name": "r²SCAN supercells of the charged native defects, at one k-point, corrected for their size, and set against HSE06's band edges", "program": "VASP 6.6.1, with our DFT code for the band edges and the permittivity, and pydefect 0.10.1 for the correction", "known_error": "Where two crystals' limits differed by 0.75 eV or more, the one with the lower value had reached the higher measured carrier density in 26 of 26 p-type pairs, mostly against three oxides, and 36 of 47 n-type ones, and in wide gaps the limits can be too hopeful by 0.7 eV or more."}, "notes": ["A limit is the Fermi level at which the first of these native defects costs nothing, and says nothing of whether a dopant dissolves or is shallow."], "values": {"host_band_gap_eV": 1.41, "p_type_limit_above_valence_band_eV": 1.11, "n_type_limit_below_conduction_band_eV": -0.09, "growth_for_these_limits": "the one that needs the least gas"}, "structure": {"cell": {"a": 5.613, "b": 5.664, "c": 9.802, "alpha": 74.53, "beta": 73.71, "gamma": 60.72}, "sites": [["Sr", "1a", 0, 0, 0], ["Sr", "1a", 0.2345, 0.2729, 0.2445], ["Sr", "1a", 0.4874, 0.5349, 0.4836], ["Sr", "1a", 0.7432, 0.7678, 0.7451], ["W", "1a", 0.1028, 0.1576, 0.6115], ["W", "1a", 0.386, 0.3946, 0.8575], ["W", "1a", 0.6352, 0.6164, 0.1075], ["W", "1a", 0.8409, 0.9211, 0.3731], ["O", "1a", 0.2469, 0.7507, 0.2658], ["O", "1a", 0.2693, 0.1867, 0.7797], ["O", "1a", 0.4949, 0.0039, 0.036], ["O", "1a", 0.773, 0.7159, 0.2675], ["N", "1a", 0.0091, 0.5044, 0.5214], ["N", "1a", 0.2609, 0.7146, 0.7431], ["N", "1a", 0.4762, 0.5272, 0.0013], ["N", "1a", 0.5114, 1.0057, 0.5053], ["N", "1a", 0.7396, 0.2472, 0.2466], ["N", "1a", 0.7596, 0.2258, 0.7665], ["N", "1a", 0.9836, 0.507, 1.0007], ["N", "1a", 0.9972, 0.029, 0.4967]], "relaxed_in": "r²SCAN", "starting_structure": "a calculated one from the Open Quantum Materials Database"}, "ground_state": {"method": "r²SCAN", "program": "our DFT code", "energy_above_hull_meV_per_atom": 0, "magnetic_order": "none"}, "notes_on_the_results": {"notes": ["The limits are from vacancies of Sr, W, O and N; interstitial Sr, W, O and N; the antisites O on N, O on Sr, O on W, N on Sr, N on W, Sr on O, Sr on N, W on O, W on N, W on Sr, N on O and Sr on W. Of the sites of Sr, W, O and N, only three each were calculated. Net charges are in brackets, with any spin. With its electrons paired, each is taken at its usual charges, or, if it has none, at growing charges of both signs, up to one that is too great for it, and beyond 4 only as far as its ions' full charges lead. Unpaired electrons are tried where one of those states has a level for them. A listed state needn't be the defect's stable one anywhere in the gap, and at a high charge may include carriers that the host traps beside it. The supercell has 60 atoms, and its images lie 9.7 Å apart. There, at one mean-value k-point, away from Γ, VASP relaxed 290 defect structures with PBEsol, and then, with r²SCAN, each defect's best at each charge that it held. A relaxation stops, often at its first step in the second functional, once it is predicted to gain under 4 meV more in the first or 8 meV in the second, and that gain is counted. One that runs out of steps may have up to 50 meV left. The size correction (after Kumagai and Oba) uses a static permittivity of 26 to 74 by axis.", "Aligned by the mean electrostatic potential, HSE06's valence-band top lies 0.45 eV below r²SCAN's, and its conduction-band bottom 0.13 eV above r²SCAN's, whose gap is 0.82 eV with the supercell's settings. These values leave out spin–orbit coupling, which narrows the ground state's gap by 0.02 eV. The chemical potentials are bounded by the crystal's competing phases, calculated in our DFT code with r²SCAN at 0 K, and by N₂ and O₂ at 1000 K and 1 bar, with free energies from CODATA and the NIST-JANAF tables. Any lower form of its own formula is ignored.", "p-type limit: 1.11 eV, counted from the valence-band top into the gap. With the Fermi level there, the O vacancy (2+) costs nothing. This is with chemical potentials, counted from the elements at 0 K, of −2.44 eV for Sr, −0.61 eV for W, −3.92 eV for O and −0.53 eV for N, in equilibrium with solid W₂N₃ from the Materials Project, solid Sr₃W₂N₆ (structure by analogy) and solid Sr₂W₂O₃N₃ from our own calculations. By these energies the crystal can't form from N₂ and O₂ at 1000 K and 1 bar (−1.03 eV for N and −1.10 eV for O), so the growth that needs the least of those gases is taken, whether or not it is the best. For p-type doping it is usually the worst. The limit depends on how stable solid Sr₃W₂N₆ and solid Sr₂W₂O₃N₃ really are, for which only a predicted structure was used.", "In that growth, with the Fermi level at the valence-band top, the formation energies, in the order in which the donors would pin it, are −2.22 eV for the O vacancy (2+), −1.03 eV for O on N (+), −2.23 eV for the N vacancy (3+), −1.23 eV for the N vacancy (2+, spin 1/2), −3.73 eV for W on N (8+, spin 1/2), −1.78 eV for W on Sr (4+), −2.57 eV for W on N (7+), −2.00 eV for interstitial W (7+, spin 1/2), −1.70 eV for interstitial W (6+), −0.21 eV for the N vacancy (+), −1.13 eV for W on N (6+, spin 1/2), −0.47 eV for W on O (6+), −0.27 eV for W on N (5+), −0.27 eV for W on O (8+), −0.09 eV for W on O (7+, spin 1/2), 0.11 eV for W on O (5+, spin 1/2), 0.38 eV for interstitial N (3+), 1.10 eV for Sr on N (5+), 1.15 eV for W on O (4+), 1.25 eV for Sr on O (4+), 1.93 eV for Sr on N (4+, spin 1/2), 1.50 eV for interstitial N (2+, spin 1/2), 2.34 eV for Sr on O (3+, spin 1/2), 3.99 eV for O on W (5+, spin 1/2), 2.46 eV for W on O (3+, spin 1/2), 2.85 eV for Sr on N (3+), 2.89 eV for N on Sr (3+), 4.92 eV for O on W (4+), 4.71 eV for interstitial Sr (3+, spin 1/2), 3.34 eV for Sr on O (2+), 5.66 eV for O on Sr (3+, spin 1/2), 3.82 eV for W on O (2+), 5.76 eV for O on W (3+, spin 1/2), 1.96 eV for interstitial N (+), 4.54 eV for interstitial Sr (2+), 5.36 eV for O on Sr (2+), 6.80 eV for O on W (2+), 3.70 eV for N on Sr (+) and 6.63 eV for O on Sr (+, spin 1/2). Where a defect costs more at a greater charge, by these energies it never takes that charge with the Fermi level in the gap. Around the O vacancy (2+), its 2 nearest W (at first 1.93 to 2.35 Å away) move about 0.15 Å outwards.", "n-type limit: −0.09 eV, counted from the conduction-band bottom into the gap, and so inside the band. Only with the Fermi level there would N on O (−) cost nothing. By HSE06's edges that is too near the edge to tell whether n-type doping is hindered. This is in the same growth. The limit depends on how stable solid Sr₃W₂N₆ and solid Sr₂W₂O₃N₃ really are, for which only a predicted structure was used.", "In that growth, with the Fermi level at the conduction-band bottom, the formation energies, in the order in which the acceptors would pin it, are 0.09 eV for N on O (−), 2.76 eV for the N vacancy (3−), 5.57 eV for the W vacancy (6−), 4.58 eV for Sr on W (4−), 6.73 eV for N on Sr (5−), 2.80 eV for the Sr vacancy (2−), 1.42 eV for the N vacancy (−), 9.57 eV for O on W (6−), 6.39 eV for N on Sr (4−, spin 1/2), 3.56 eV for interstitial O (2−), 7.25 eV for O on Sr (4−), 9.55 eV for O on W (5−, spin 1/2), 5.77 eV for N on Sr (3−), 6.79 eV for N on W (3−), 6.82 eV for O on Sr (3−, spin 1/2), 9.51 eV for O on W (4−, spin 1), 5.55 eV for N on Sr (2−, spin 1/2), 6.54 eV for O on Sr (2−), 3.35 eV for interstitial N (−), 10.36 eV for O on W (3−, spin 1/2), 11.29 eV for O on W (2−), 5.75 eV for N on W (−), 6.36 eV for N on Sr (−) and 6.83 eV for O on Sr (−, spin 1/2). Where a defect costs more at a greater charge, by these energies it never takes that charge with the Fermi level in the gap. For a lower form of O on W (2−) there is only a rough estimate from PBEsol, by which it would pin the Fermi level later. N on O (−) has 2 W at 1.86 to 2.14 Å and 2 Sr at 2.65 to 2.70 Å, where O had 2 W at 1.97 to 2.23 Å and 2 Sr at 2.58 Å.", "O on Sr (4+) and N on W (+) are left out, since each doesn't hold that charge here, and takes electrons from the valence band or from distant atoms. Sr on N (+), W on N (+), W on N (3+), the N vacancy (2−), interstitial N (3−), interstitial N (2−), O on W (8−), O on W (7−), N on W (5−), N on W (4−), Sr on O (2−), Sr on O (−), Sr on N (−), W on O (2−), W on O (−) and W on N (−) are left out, since each doesn't hold that charge here, and gives electrons to the conduction band or to distant atoms. Whether a defect holds a charge was tested only in PBEsol or r²SCAN, so a state that is left out might be held with the Fermi level between r²SCAN's band edge and HSE06's. The n-type limit lies beyond r²SCAN's own band edge, so such a state could pin the Fermi level sooner. A hole or an electron in a wide orbital that is made of a band's own states is taken to move with that band's edge from r²SCAN to HSE06. The formation energies above include that change, which is 0.45 eV for interstitial Sr (3+, spin 1/2), 0.45 eV for O on Sr (3+, spin 1/2), 0.27 eV for W on O (2+), 0.13 eV for W on O (3+, spin 1/2), 0.27 eV for W on N (7+), 0.13 eV for W on N (8+, spin 1/2), 0.54 eV for the N vacancy (3−), 0.27 eV for the N vacancy (−), 0.27 eV for interstitial N (−), 0.27 eV for O on Sr (4−), 0.13 eV for O on Sr (3−, spin 1/2), 0.27 eV for N on Sr (3−), 0.27 eV for N on Sr (5−), 0.13 eV for N on Sr (2−, spin 1/2) and 0.13 eV for N on Sr (4−, spin 1/2).", "The remaining notes are on the crystal's structure and ground state.", "At its size, the gap in r²SCAN is typically 20 to 40% too narrow, by our tests, and can be under half the real one."]}, "run_times": {"this_property": ["Our DFT code, r²SCAN single point (20 atoms, 32 k-points): 16 s on 4 vCPUs (AMD EPYC).", "Our DFT code, HSE06 single point with band energies (20 atoms, 75 k-points, bands at 1 k-point): 3.2 min on 32 vCPUs (AMD EPYC).", "Our DFT code, r²SCAN single point with band energies (20 atoms, 75 k-points, bands at 4 k-points): 12 s on 16 vCPUs (AMD EPYC).", "Our DFT code, r²SCAN DFPT Γ-point phonons, permittivity and Born charges with their ground state (20 atoms, 108 k-points, further k-points of its own for the field's response): 4.7 min on 16 vCPUs (AMD EPYC).", "pydefect, finite-size charge corrections, 354 runs: 2 to 5 s each on 4 vCPUs, summing to 13 min.", "Its runs, timed or not, include those on the perfect crystal, and any on an element, but not those behind its hull of competing phases."]}}